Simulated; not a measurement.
{"formula": "CsTi5Te8", "space_group": "C2/m", "property": "plasma frequency and Fermi velocity", "method": {"name": "r²SCAN+rVV10", "program": "The DFT code and BoltzTraP2 26.3.1", "known_error": "In our tests on 28 metals, its plasma frequencies missed the measured ones by 13% in the median and were mostly too high, most of all in the magnets Fe and FeSn, at 1.7 and 2.6 times the measured."}, "notes": ["BoltzTraP2 interpolated the bands from 1139 irreducible k-points. The sums over the Fermi surface are at 300 K, without spin–orbit coupling. The plasma frequency is Drude's, unscreened. All electrons are taken to have one mean free path λ, which isn't calculated. Correlations that make electrons heavier are left out.", "These are the figures of the magnetic order that is given, and can change much with that order.", "The remaining notes are on the crystal's structure and ground state.", "r²SCAN+rVV10 can give a metal moments that are too large, or that the real one lacks, and can choose the wrong order."], "caution": "The crystal's structure or ground state is in some doubt; see the notes after the results.", "values": {"plasma_frequency_eV": 0.97, "rms_fermi_velocity_1e5_m_per_s": 1.65, "resistivity_times_mean_free_path_1e-16_ohm_m2": 94.0, "lowest_plasma_frequency_eV": 0.71, "highest_plasma_frequency_eV": 1.31, "resistivity_times_mean_free_path_along_best_axis_1e-16_ohm_m2": 55.3, "resistivity_times_mean_free_path_along_worst_axis_1e-16_ohm_m2": 146, "spin_polarisation_of_current_percent": 82}, "structure": {"cell": {"a": 19.209, "b": 3.93, "c": 13.466, "beta": 130.71}, "sites": [["Cs", "2a", 0, 0, 0], ["Ti", "2c", 0, 0, 0.5], ["Ti", "4i", 0.1552, 0, 0.4662], ["Ti", "4i", 0.3238, 0, 0.1523], ["Te", "4i", 0.038, 0, 0.7385], ["Te", "4i", 0.3051, 0, 0.9314], ["Te", "4i", 0.3402, 0, 0.6755], ["Te", "4i", 0.3625, 0, 0.3977]], "relaxed_in": "r²SCAN+rVV10", "starting_structure": "a calculated one from the Open Quantum Materials Database"}, "ground_state": {"method": "r²SCAN+rVV10", "program": "dft", "energy_above_hull_meV_per_atom": 5, "magnetic_order": "ferrimagnetic"}, "notes_on_the_results": {"notes": ["The plasma frequency is 1.31 eV along b, 0.75 at 9° from the normal to the bc plane and 0.71 at 9° from c, with a root mean square of 0.97.", "The resistivity times λ is 55.3 × 10⁻¹⁶ Ω m² along b, 143 at 19° from the normal to the bc plane and 146 at 19° from c, with a harmonic mean of 94.0.", "The mean plasma frequency is 0.92 eV for the majority spin and 0.29 eV for the minority spin, which add in squares. In these sums the two spins have 0.34 and 0.02 states per eV and atom, with root-mean-square velocities of 1.62 and 2.03 × 10⁵ m/s. With one relaxation time, the current's spin polarisation is 82%, in favour of the majority spin.", "The remaining notes are on the crystal's structure and ground state.", "The crystal lies 5 meV per atom above another structure of this formula, one built by analogy with a form of CsTi₅Se₈, in space group C2/m too but with its atoms arranged differently."]}, "run_times": {"this_property": ["r²SCAN+rVV10 single point with band energies, 8 runs (14 atoms, 240 k-points, spin-polarised): from 42 s (bands at 60 k-points) to 2.0 min (bands at 414 k-points) on 16 vCPUs (AMD EPYC), summing to 12 min.", "BoltzTraP2, band interpolation and Boltzmann transport, 4 runs (14 atoms, 15 bands): from 3 s (60 irreducible k-points) to 7 s (1,139 irreducible k-points) on 4 vCPUs (Intel Xeon), summing to 16 s.", "Together these used 3.2 vCPU-hours."]}}